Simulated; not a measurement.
{"formula": "NbVNiPt", "space_group": "Pmmm", "property": "electric field gradients and quadrupole couplings", "method": {"name": "r²SCAN", "program": "our DFT code", "known_error": "These runs use's own PAW data, which differ from the ground state's."}, "notes": ["The gradients are for atoms at rest. Vzz is the tensor's principal value of largest size. A coupling is the size of eQVzz/h, for the isotope's tabulated quadrupole moment Q (Stone, IAEA, INDC(NDS)-0833, 2021).", "Spin–orbit coupling is left out, which can move the gradients at and beside Pt. In our tests it moved some heavy elements' by next to nothing, and Bi's in Bi₂Se₃ by over half.", "We haven't compared a gradient at Pt with measurement, so the known error doesn't cover it."], "caution": "Some of these results are doubtful; see the notes after them.", "structure": {"cell": {"a": 3.682, "b": 3.846, "c": 3.954}, "sites": [["Nb", "1a", 0, 0, 0], ["V", "1f", 0.5, 0.5, 0], ["Ni", "1d", 0.5, 0, 0.5], ["Pt", "1g", 0, 0.5, 0.5]], "relaxed_in": "r²SCAN", "starting_structure": "a calculated one from the Alexandria database"}, "values": {"sites": {"Nb": {"Vzz_1e21_V_per_m2": 1.24, "asymmetry": 0.65, "isotope": "93Nb", "quadrupole_coupling_size_MHz": 9.59, "highest_NQR_line_MHz": 1.54}, "V": {"Vzz_1e21_V_per_m2": 2.06, "asymmetry": 0.64, "isotope": "51V", "quadrupole_coupling_size_MHz": 2.59, "highest_NQR_line_MHz": 0.53}, "Ni": {"Vzz_1e21_V_per_m2": -2.13, "asymmetry": 0.14, "isotope": "61Ni", "quadrupole_coupling_size_MHz": 8.34, "highest_NQR_line_MHz": 4.18}, "Pt": {"Vzz_1e21_V_per_m2": -10.0, "asymmetry": 0.32, "Vzz_axis": "along c"}}}, "ground_state": {"method": "r²SCAN", "program": "our DFT code", "energy_above_hull_meV_per_atom": 73, "magnetic_order": "none"}, "notes_on_the_results": {"notes": ["By Löwdin's projections in our DFT code, Pt's d orbitals hold 8.84 electrons, and dxy + dx²−y² − (dxz + dyz)/2 − dz² is +0.07, with z along the axis of Vzz. These counts move charge from anions to cations, so they compare only between sites with like neighbours, and to about 0.03 electron. A positive imbalance makes Vzz more positive, but uneven p orbitals, which aren't counted, often outweigh it.", "The gradient at Pt is what is left of large parts that cancel.", "The gradient at Ni is less sure than the known error says. In our repeats of gradients over 0.3 × 10²¹ V/m² that passed our other checks, our DFT code's and VASP's sizes differed by over a quarter at 17 of 48 sites of Ni, against 4% of the sites of most other elements.", "At Nb, V and Ni, a coarser mesh of k-points may change the gradient by up to a quarter, or by 0.04 × 10²¹ V/m² where it is small."]}, "run_times": {"this_property": ["Our DFT code, r²SCAN single point with electric field gradients (4 atoms, 17,556 k-points): 6.5 min on 4 vCPUs (Intel Xeon).", "Our DFT code, r²SCAN single point with electric field gradients on a coarser k-mesh as a check (4 atoms, 7,072 k-points): 39 s on 4 vCPUs (Intel Xeon).", "Our DFT code, r²SCAN single point (4 atoms, 3,744 k-points): 42 s on 4 vCPUs (Intel Xeon).", "Together these used 31 vCPU-minutes."]}}